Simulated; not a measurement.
{"formula": "Rb6H2ICl3", "space_group": "C2/m", "property": "refractive index and optical absorption", "method": {"name": "r²SCAN+rVV10 by independent particles, moved to HSE06's gap, without excitons, local fields, phonons or spin–orbit coupling", "program": "dft", "known_error": "In our tests on 54 crystals with direct gaps over 1.2 eV, it missed the refractive index measured below the gap by 3% on average, while Abbe numbers were about a quarter too high, and absorption near the edge was often only half the measured."}, "notes": ["If p, d or f levels of I form a band edge, spin–orbit coupling mixes them, which can brighten a weak or forbidden transition, though not one that parity forbids, and can shrink the spread between polarisations.", "The onsets rest on HSE06's gap, which is too narrow in such halides, and leave out excitons, which lower a real edge and so take back part of that error. In our tests on five, that gap lay from 1.5 eV under the measured edge of absorption to 0.3 above it.", "Coordinates of k are in the reciprocal axes of the conventional cell.", "The remaining notes are on the crystal's structure and ground state.", "The gap in r²SCAN+rVV10 is typically 20 to 30% too narrow, by our tests."], "structure": {"cell": {"a": 20.168, "b": 4.656, "c": 9.337, "beta": 103.39}, "sites": [["Rb", "4i", 0.1712, 0, 0.5752], ["Rb", "4i", 0.1763, 0, 0.099], ["Rb", "4i", 0.491, 0, 0.7221], ["H", "4i", 0.3273, 0, 0.6566], ["I", "2a", 0, 0, 0], ["Cl", "2c", 0, 0, 0.5], ["Cl", "4i", 0.3385, 0, 0.172]], "relaxed_in": "r²SCAN+rVV10", "starting_structure": "a calculated one from the Alexandria database"}, "values": {"refractive_index_at_long_wavelengths": 1.59, "electronic_permittivity": 2.54, "refractive_index_at_589_nm": 1.62, "birefringence_at_long_wavelengths": 0.005, "birefringence_at_589_nm": 0.006, "abbe_number": 28, "onset_of_direct_absorption_at_1_per_μm_eV": 4.76, "onset_above_band_gap_eV": 0.35, "onset_of_direct_absorption_at_10_per_μm_eV": 4.87, "direct_absorption_at_589_nm_per_μm": 0, "efficiency_of_an_ideal_solar_cell_0.5_μm_thick_by_direct_absorption_percent": 0.0}, "ground_state": {"method": "r²SCAN+rVV10", "program": "dft", "energy_above_hull_meV_per_atom": 45, "magnetic_order": "none"}, "notes_on_the_results": {"notes": ["Every transition is moved up by 0.65 eV, which makes the least direct gap 4.49 eV, as in HSE06. The band gap in HSE06 is 4.41 eV, and without phonons nothing is absorbed between the two.", "The transition across r²SCAN+rVV10's least direct gap, at the zone-boundary point k = (1, 0, −0.5), is forbidden or nearly so: its Kane energy 2|p|²/m is under 0.01 eV. The first transition at that point whose mean Kane energy is 1 eV or more lies 0.29 eV higher.", "Some polarisation reaches 1 per μm at 4.70 eV, and at 4.82 eV all of them do, a spread of 0.12 eV. The first polarisation lies at 30° from c and the last at 42° from a, 31° apart.", "Up to 11 eV, the mean ε₂, smoothed by 0.1 eV, has peaks of 1.9 at 5.2 eV, 2.4 at 8.2 eV and 2.2 at 10.1 eV."]}, "run_times": {"this_property": ["HSE06 single point with band energies (12 atoms, 15 k-points, bands at 7 k-points): 22 s on 16 vCPUs (Intel Xeon).", "r²SCAN+rVV10 single point with independent-particle optics (12 atoms, 36 k-points, 120 bands, k·p interpolation between the k-points): 73 s on 4 vCPUs (Intel Xeon).", "r²SCAN+rVV10 single point with independent-particle optics (12 atoms, 36 k-points, 1 k-point for the optics, 34 empty bands): 50 s on 4 vCPUs (Intel Xeon).", "Together these used 14 vCPU-minutes."]}}